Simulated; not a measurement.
{"formula": "Ru2MnGe", "space_group": "Fm-3m", "property": "optical response and colour of a metal", "method": {"name": "r²SCAN", "program": "dft", "known_error": "In our tests on 21 metals, its reflectance near 633 nm missed the measured one by 4 percentage points in the median, but by 19 to 28 in copper, TiN and AuAl₂, and in an earlier test by 38 in VN."}, "notes": ["The spectrum is that of independent particles, without local fields or spin–orbit coupling. The free electrons' damping isn't calculated, but taken as 0.1 eV. The transitions between bands are smeared by 0.1 eV, and their lifetimes, which would smooth peaks and dips, are left out.", "A reflectance is a flat surface's at normal incidence, and the colour is that of its mirror reflection in daylight. They and ε are means over polarisations. The film is free-standing and has that mean ε, and the sunlight is AM1.5G. The sphere is far smaller than the wavelength, and a value for a range is a mean over photon energy.", "These are the figures of the magnetic order that is given, and can change much with that order. The plasma energy and colour can be far off if the moments are false. Its magnetic order, with its orbitals, has less symmetry than the structure, and so adds to any difference between polarisations. Domains, or warmth, would average that part out.", "The lowest plasmon is taken as the first energy at which ε₁ rises through zero with an ε₂ under 2, or under 5 if that zero is sharp. The strongest peak of energy loss can lie far higher. Over 8 eV ε₁ often grazes zero, so the plasmon can be many eV wide, and another zero could have counted. Its energy hasn't been tested against measurement.", "The remaining notes are on the crystal's structure and ground state.", "r²SCAN can give a metal moments that are too large, or that the real one lacks, and can choose the wrong order."], "caution": "The crystal's structure or ground state is in some doubt; see the notes after the results.", "structure": {"cell": {"a": 5.971}, "sites": [["Ru", "8c", 0.25, 0.25, 0.25], ["Mn", "4a", 0, 0, 0], ["Ge", "4b", 0.5, 0.5, 0.5]], "relaxed_in": "r²SCAN", "starting_structure": "a calculated one from the Materials Cloud three-dimensional crystals database, as copied in the data set Massive Atomic Diversity"}, "values": {"unscreened_plasma_energy_of_free_electrons_eV": 3.83, "polarisation_of_plasmon_and_onset": "in the direction in which the crystal conducts best", "lowest_plasmon_eV": 19.71, "interband_onset_eV": null, "reflectance_percent": {"450 nm": 52, "550 nm": 53, "633 nm": 52, "650 nm": 53}, "permittivity_at_633_nm": {"ε1": 13, "ε2": 25}, "interband_ε2": {"0.5 eV": 26, "0.75 eV": 20, "1 eV": 19, "1.25 eV": 20, "1.5 eV": 21, "2 eV": 25, "3 eV": 21, "5 eV": 9.2}, "colour_CIELAB": {"L*": 78, "a*": -1, "b*": 0, "C*": 1}, "sunlight_absorbed_by_an_opaque_piece_percent": 47, "daylight_through_a_10_nm_film_percent": 17, "width_of_hyperbolic_range_eV": null, "absorption_of_a_small_sphere_in_water_um2_per_um3": {"400 to 700 nm": 9.2, "700 to 1350 nm": 4.2}, "mean_interband_ε2_from_800_to_2500_nm": 20}, "ground_state": {"method": "r²SCAN", "program": "dft", "energy_above_hull_meV_per_atom": 0, "magnetic_order": "antiferromagnetic"}, "notes_on_the_results": {"notes": ["The DFT code found the electrons' ground state again for the spectrum, with its own PAW datasets, at the structure that an earlier build had relaxed. The spectrum's ε₁ includes, at each photon energy, the part from the empty bands above those that are summed, and from the atoms' cores where their datasets allow that.", "The free electrons' plasma energy is 3.83 eV (4.3 at 45° from b, 4.3 at 35° from a and 2.7 at 55° from a). The plasmon is given for light polarised in the direction in which the crystal conducts best. That polarisation's ε₁ first rises through zero at 0.99 eV, but with an ε₂ of 21 that is too damped to count as a plasmon. The lowest zero that is sharp, or has little loss, is the plasmon at 19.71 eV.", "Up to 8 eV, the mean ε₂ of the transitions between bands has local peaks of 25 at 2.3 eV, 25 at 3.6 eV and 7.5 at 7.4 eV. For light polarised in the direction in which the crystal conducts best, the ε₂ of the transitions between bands is already over 1 at 0.3 eV, the lowest energy that is looked at, so no onset is given. A clear window, in which it stays under 1 just above the plasmon, is looked for only where the plasmon lies under 5 eV.", "At 633 nm, depending on the polarisation, the reflectance runs from 51 to 56%, a contrast of 5 points.", "The absorption of a small sphere of it in water has no strong, clear peak between 0.5 and 5 eV, but rises to 57 μm² per μm³ by 5 eV. The sphere's plasmon needs ε₁ near −3.5 and a small ε₂.", "From 0.45 eV to 0.98 eV, ε₁ is negative for one polarisation and positive for another. But to count as hyperbolic it has to be larger in size than ε₂ in both, and no such range is 0.05 eV wide. Within that stretch it comes nearest at 0.62 eV, where ε is −32 + 29i at 36° from b and 17 + 15i at 55° from a.", "The order of its spins splits polarisations that the structure makes alike, so its contrast between polarisations and any hyperbolic range may owe something to that order, and aren't given as values.", "ε₁ only grazes zero at the plasmon of 19.71 eV, so a small change in ε₁ would remove that crossing. At energies just above the plasmon it stays under 0.03, and it turns negative again at 20.16 eV. Its widest positive stretch after that is from 22.63 eV to the spectrum's end, at 24.00 eV.", "The remaining notes are on the crystal's structure and ground state.", "In its magnetic order, a distortion shifts atoms by up to 0.01 Å, which is averaged out in the structure that is given."]}, "run_times": {"this_property": ["r²SCAN single point with independent-particle optics (8 atoms, 864 k-points, 66 empty bands, k·p interpolation between the k-points, spin-polarised): 2.5 min on 16 vCPUs (Intel Xeon)."]}}